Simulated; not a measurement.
{"reaction": "Cu(NEtMe) → Cu(NHMe) + C2H4", "what": "Loss of an alkene from NEtMe in (ethylmethylamido)copper, in the gas", "ligands": {"NEtMe": "ethylmethylamido", "NHMe": "methylamido"}, "about": "Each species is calculated as one uncharged molecule in vacuum, in its lowest form found, whatever its form in a real solid, liquid or vapour. Molecules are chosen to fill series, and some have never been made.", "series": ["Loss of an alkene from NEtMe in M(NEtMe), in the gas", "Loss of an alkene from X in CuX, in the gas"], "method": {"program": "Our DFT code, in Gaussian basis sets, with all electrons and scalar relativity (X2C).", "structures": "Shapes, conformers and spins were searched with the learned potential OrbMol-v2. The lowest few of each spin were then relaxed in PBE0-D3(BJ), which also gave the harmonic vibrations. That used x2c-TZVPPall on C and H, and the energies' basis on other atoms.", "energies": "Single points on those structures, each with a search for lower electronic states, in x2c-TZVPPall (quadruple zeta from K on) with added diffuse functions, and with no counterpoise correction. Open shells are unrestricted, and so is a singlet where that lowers it. Each species has the spin that is lowest in ωB97M-V, which is the main method. ωB97M(2) is a double hybrid. Its second-order term can fail badly for a partly filled d shell, above all in the first row.", "CCSD(T)": "On restricted Hartree–Fock orbitals, in x2c-TZVPPall, plus MP2's change on going to x2c-QZVPPall with added diffuse functions. Hf to Hg instead have cc-pwCVTZ-PP and cc-pwCVQZ-PP, with core potentials. The valence is correlated, with any shells just under it, and the rest is frozen. It isn't extrapolated to a complete basis.", "ωB97M-V in PySCF": "A repeat in a second code, PySCF, on the same structures, in def2-TZVPPD, which has core potentials beyond Kr and otherwise no relativity.", "thermal_terms": "An ideal gas at 1 bar, of rigid rotors with PBE0-D3(BJ)'s unscaled harmonic vibrations. The entropy of modes under about 100 cm⁻¹ is damped by Grimme's formula. Only one conformer counts, so entropies and free energies of floppy molecules are rough. All the methods share these terms, and the spin–orbit shift.", "charges_and_bond_orders": "Intrinsic charges and spin populations come from our DFT code's own form of intrinsic atomic orbitals, and bond orders are Wiberg–Mayer indices in similar orbitals.", "spin_orbit_coupling": "Only degenerate radicals' first-order lowering is counted, from their PBE0 orbitals, or for a free atom from our DFT code's built-in PBE atom."}, "check_against_measurements": "This kind of step is unchecked, as the check had no such case. On 16 measured enthalpies of reductive elimination (of H2, CH4, SiH4 or a halogen, mostly from groups 13 and 14), ωB97M-V is off by a mean of 11 kJ/mol (3.7%), and passes the marks that were set beforehand.", "check_of_the_search": "Of 139 random reactions that were searched again, with 2.5 times the effort and other random starts, 0 of 263 species and 2 of 32 saddles came out over 4 kJ/mol lower. The largest fall in a barrier was 41 kJ/mol (13%). The reaction enthalpies moved by a mean of 0.1 kJ/mol (0.04%). That leaves out 1 whose repeat hadn't ended.", "doubts": ["Some of these results are doubtful; see the notes after them."], "products_less_reactants": {"enthalpy_at_298_K_kJ_per_mol": {"ωB97M-V": 80.0, "PBE0-D3(BJ)": 94.9, "r²SCAN-D4": 88.9, "ωB97M(2)": 84.5, "CCSD(T)": 83.4, "ωB97M-V in PySCF": 82.8}, "agreement": "The 6 values agree on its sign. They span 15 kJ/mol, or 19% of ωB97M-V's.", "its_parts_kJ_per_mol": {"ωB97M-V electronic energy": 89.0, "spin–orbit shift": 0.0, "PBE0-D3(BJ) zero-point energy": -12.7, "heating to 298 K": 3.7}, "PBE0-D3(BJ)_entropy_at_298_K_J_per_mol_K": 161, "ωB97M-V_Gibbs_energy_at_1_bar_kJ_per_mol": {"298 K": 32, "500 K": -1, "700 K": -34}, "D3(BJ)_dispersion's_part_of_PBE0's_value_kJ_per_mol": 9.8}, "barrier": {"path": "One step, in the reactant's spin, in which a hydrogen moves from the alkyl group's second carbon to the ligand's donor atom, whose bond to that group breaks. No other mechanism was searched, and one may be faster.", "search": "It's the lowest found in 16 tries with the learned potential OrbMol-v2, refined in PBE0-D3(BJ). Only the potential's own saddle, which lies close by, was followed downhill to both sides.", "check_against_measurements": "This kind of step is unchecked, as the check had no such case. A check on 9 measured activation energies (of β-hydride elimination from alkyls of B, Al and Ga, and of the decay of SiH4, Si2H6 and GeH4) missed its marks, as only 5 gave a saddle in PBE0. With ωB97M-V added for such saddles, 9 of the same cases give one, and ωB97M-V is off by a mean of 10 kJ/mol (6.3%), and most on Si2H6, whose saddle lies under its products. Its changes between like molecules are 83% off, and too few are clear for a verdict.", "from_the_separate_reactants_to_the_saddle_without_tunnelling": {"enthalpy_at_298_K_kJ_per_mol": {"ωB97M-V": 232.7, "PBE0-D3(BJ)": 208.5, "r²SCAN-D4": 197.5, "ωB97M(2)": 230.4, "CCSD(T)": 219.4, "ωB97M-V in PySCF": 230.6}, "agreement": "The 6 values agree on its sign. They span 35 kJ/mol, or 15% of ωB97M-V's.", "its_parts_kJ_per_mol": {"ωB97M-V electronic energy": 247.4, "spin–orbit shift": 0.0, "PBE0-D3(BJ) zero-point energy": -13.9, "heating to 298 K": -0.7}, "PBE0-D3(BJ)_entropy_at_298_K_J_per_mol_K": -6, "ωB97M-V_Gibbs_energy_at_1_bar_kJ_per_mol": {"298 K": 234, "500 K": 235, "700 K": 236}, "D3(BJ)_dispersion's_part_of_PBE0's_value_kJ_per_mol": -1.3}, "saddle_in_PBE0-D3(BJ)": {"imaginary_wavenumber_cm⁻¹": 1898, "breaking": [{"bond": "C–H", "length_Å": 1.539, "order": 0.36}, {"bond": "N–C", "length_Å": 1.529, "order": 0.92}], "forming": [{"bond": "N–H", "length_Å": 1.227, "order": 0.51}], "moving_hydrogen's_intrinsic_charge_e": 0.26, "centre's_intrinsic_charge_e": 0.33, "atoms_Å": "Cu 0.000 0.000 0.000; C -3.573 -0.849 1.322; C -2.752 -0.908 0.078; N -1.816 0.252 0.419; C -2.354 1.506 -0.141; H -3.489 -1.686 2.008; H -2.400 0.133 1.492; H -4.576 -0.440 1.249; H -3.273 -0.707 -0.861; H -2.161 -1.816 -0.039; H -1.774 2.354 0.221; H -3.392 1.628 0.186; H -2.333 1.503 -1.231"}}, "rates": {"method": "Transition-state theory for this one path, with no tunnelling or recrossing. It's capped where the step or its reverse would outrun the collisions of hard spheres 5 Å across. It's the forward rate alone, in the high-pressure limit, so a small molecule at a reactor's pressure can be far slower, and a surface far faster. The rates aren't checked against measurements, and an error of 10 kJ/mol changes one 8-fold at 300 °C. The methods share their entropies, whose error can be tenfold too, and isn't in the spread.", "200 °C": {"log10_of_the_rate_per_s": {"ωB97M-V": -13.0, "PBE0-D3(BJ)": -10.3, "r²SCAN-D4": -9.1, "ωB97M(2)": -12.7, "CCSD(T)": -11.5}, "spread_across_methods_in_powers_of_ten": 3.9, "in_ωB97M-V": {"set_by": "the saddle", "ΔH_kJ_per_mol": 233, "log10_of_the_prefactor_of_exp(−ΔH/RT)_per_s": 12.7}}, "300 °C": {"log10_of_the_rate_per_s": {"ωB97M-V": -8.4, "PBE0-D3(BJ)": -6.2, "r²SCAN-D4": -5.2, "ωB97M(2)": -8.2, "CCSD(T)": -7.2}, "spread_across_methods_in_powers_of_ten": 3.2, "in_ωB97M-V": {"set_by": "the saddle", "ΔH_kJ_per_mol": 233, "log10_of_the_prefactor_of_exp(−ΔH/RT)_per_s": 12.8}}, "400 °C": {"log10_of_the_rate_per_s": {"ωB97M-V": -5.2, "PBE0-D3(BJ)": -3.3, "r²SCAN-D4": -2.4, "ωB97M(2)": -5.0, "CCSD(T)": -4.1}, "spread_across_methods_in_powers_of_ten": 2.7, "in_ωB97M-V": {"set_by": "the saddle", "ΔH_kJ_per_mol": 233, "log10_of_the_prefactor_of_exp(−ΔH/RT)_per_s": 12.9}}}, "species": [{"species": "Cu(NEtMe)", "name": "(ethylmethylamido)copper", "formula": "C3H8CuN", "spin": "singlet", "spins_tried": ["singlet", "triplet"], "starts_relaxed": {"by the learned potential": 30, "by DFT, until clearly higher": 3}, "in_PBE0-D3(BJ)": {"bonds_to_the_centre": [{"ligand": "NEtMe", "count": 1, "distances_Å": {"Cu–N": 1.815}, "bond_order": 0.77, "relaxed_force_constant_N_per_m": 243, "ligand's_intrinsic_charge_e": -0.46}], "centre's_charge_e": {"intrinsic": 0.46, "Bader": 0.42}, "dipole_moment_D": 2.21, "highest_filled_level_eV": -5.17, "orbital_gap_eV": 3.01, "zero_point_energy_kJ_per_mol": 286.0, "entropy_at_298_K_J_per_mol_K": 350, "strongest_harmonic_infrared_bands_[cm⁻¹,km/mol]": [[2917, 115], [2937, 126], [2952, 81], [2981, 60], [3098, 64]], "atoms_Å": "Cu 0.000 0.000 0.000; C -2.556 -1.690 -0.169; C -2.220 -0.892 -1.410; N -1.397 0.257 -1.131; C -1.125 1.008 -2.333; H -1.653 -2.131 0.269; H -3.019 -1.049 0.584; H -3.244 -2.506 -0.400; H -3.160 -0.525 -1.856; H -1.777 -1.561 -2.170; H -0.521 1.890 -2.114; H -2.074 1.362 -2.766; H -0.614 0.434 -3.124"}}, {"species": "Cu(NHMe)", "name": "(methylamido)copper", "formula": "CH4CuN", "spin": "singlet", "spins_tried": ["singlet", "triplet"], "starts_relaxed": {"by the learned potential": 30, "by DFT, until clearly higher": 10}, "in_PBE0-D3(BJ)": {"bonds_to_the_centre": [{"ligand": "NHMe", "count": 1, "distances_Å": {"Cu–N": 1.805}, "bond_order": 0.83, "relaxed_force_constant_N_per_m": 257, "ligand's_intrinsic_charge_e": -0.46}], "centre's_charge_e": {"intrinsic": 0.46, "Bader": 0.41}, "dipole_moment_D": 2.35, "highest_filled_level_eV": -5.56, "orbital_gap_eV": 3.4, "zero_point_energy_kJ_per_mol": 139.1, "entropy_at_298_K_J_per_mol_K": 292, "strongest_harmonic_infrared_bands_[cm⁻¹,km/mol]": [[545, 35], [629, 41], [1089, 49], [2977, 114], [3017, 31]], "atoms_Å": "Cu 0.000 0.000 0.000; C 1.055 2.362 -1.093; N -0.104 1.488 -1.017; H 0.798 3.257 -1.675; H 1.331 2.706 -0.094; H 1.954 1.928 -1.550; H -0.367 1.206 -1.956"}}, {"species": "C2H4", "name": "ethylene", "formula": "C2H4", "smiles": "C=C", "spin": "singlet"}], "notes_on_the_results": {"doubts": ["Our DFT code warned of the saddle in ωB97M-V (changed spin), so that method's value is less sure.", "Our DFT code warned of the saddle in ωB97M(2) (changed spin), so that method's value is less sure.", "Our DFT code warned of the saddle in r²SCAN-D4 (changed spin, unstable start), so that method's value is less sure."]}, "run_times": ["search over shapes, conformers and spins, with the learned potential OrbMol-v2, 3 runs (6 to 13 atoms): 14 to 33 s each on 4 vCPUs (AMD EPYC).", "PBE0-D3(BJ) relaxations and vibrations, in our DFT code, 3 runs (6 to 13 atoms): 10 to 389 s each on 4 vCPUs (AMD EPYC).", "single points in four functionals, with PBE0's charges and bond orders, in our DFT code, 4 runs (6 to 13 atoms): 17 to 525 s each on 4 vCPUs (AMD EPYC).", "CCSD(T) in a triple-zeta basis, and MP2 in a quadruple-zeta one, in our DFT code, 2 runs (13 atoms): 90 to 106 s each on 16 vCPUs (AMD EPYC, Intel Xeon).", "CCSD(T) in a triple-zeta basis, and MP2 in a quadruple-zeta one, in our DFT code (7 atoms): 26 s on 8 vCPUs (AMD EPYC).", "CCSD(T) in a triple-zeta basis, and MP2 in a quadruple-zeta one, in our DFT code (6 atoms): 5 s on 4 vCPUs (AMD EPYC).", "search for the saddle point, with the learned potential OrbMol-v2 (13 atoms): 132 s on 4 vCPUs (AMD EPYC).", "PBE0-D3(BJ) saddle search and vibrations, in our DFT code (13 atoms): 265 s on 4 vCPUs (AMD EPYC)."]}